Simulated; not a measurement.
{"formula": "Pb2EuAl3O8", "space_group": "Pn-3m", "property": "Bader charges", "method": {"name": "r²SCAN, with Bader's analysis of the density", "program": "our DFT code", "known_error": "In our tests on over 100 crystals, our DFT code's and VASP's mean charges of an element differed by 0.01 e in the median, and by about 0.3 e at most, in perchlorates, where our DFT code's match a calculation with all the electrons."}, "notes": ["Sites are numbered by element in the order of the structure's list, and are given only where an element's atoms differ by 0.05 e or more.", "A Bader charge is not an oxidation state: in a salt it's usually smaller, and in an alloy it also counts how the atoms share the space.", "Our own script averages the atoms' charges, and gives any maximum of the density on a bond between two like atoms of a non-metal or metalloid to those atoms.", "The values leave out spin–orbit coupling.", "The remaining notes are on the crystal's structure and ground state.", "r²SCAN puts Eu's filled 4f levels too high, which narrows the gap of a compound of divalent Eu or closes it, and its volume can be 5% too small. It also binds trivalent Eu too weakly, by about 0.6 eV for each Eu atom beyond its usual error, in our test against measurement.", "Beside the open 4f shell of trivalent Ce, Eu or Yb, the gap in r²SCAN usually opens at the 4f levels, and was 4 to 8 times too narrow in our tests on five oxides.", "r²SCAN can choose the wrong magnetic order, or give one to a crystal that really has none."], "caution": "The crystal's structure or ground state is in some doubt; see the notes after the results.", "values": {"mean_charges_e": {"Pb": 1.35, "Eu": 2.12, "Al": 2.57, "O": -1.57}, "charges_of_unlike_sites_e": {"O1": -1.28, "O2": -1.66}, "mean_basin_volumes_Å3": {"Pb": 25.2, "Eu": 15.4, "Al": 3.5, "O": 17.2}}, "structure": {"origin_choice": 2, "cell": {"a": 9.494}, "sites": [["Pb", "8e", 0.384, 0.384, 0.384], ["Eu", "4b", 0, 0, 0], ["Al", "12f", 0.5, 0.25, 0.75], ["O", "8e", 0.1397, 0.1397, 0.1397], ["O", "24k", 0.0925, 0.0925, 0.7628]], "relaxed_in": "r²SCAN", "starting_structure": "a measured one from the Crystallography Open Database"}, "ground_state": {"method": "r²SCAN", "program": "our DFT code", "energy_above_hull_meV_per_atom": 16, "magnetic_order": "ferromagnetic", "kind_of_order_is_decided_in_this_method": false}, "notes_on_the_results": {"notes": ["The remaining notes are on the crystal's structure and ground state.", "Its Eu has a moment of about 6 μB, which marks it as trivalent, or nearly so. The real trivalent ion has no moment in its ground state, since its orbital moment, which is left out here, cancels its spin. r²SCAN also puts its one empty majority-spin 4f level at or just above the Fermi level, which closes any real gap or makes it far too narrow.", "The magnetic order is undecided, since the lowest states are too close to rank with confidence.", "The gap depends on the order: in r²SCAN and on the same k-points, another state, with opposed spins and no net moment, has a gap that is 0.06 eV wider.", "The ground state's band edges weren't searched for again with spin–orbit coupling, so its gap with that may be too wide."]}, "run_times": {"this_property": ["Our DFT code, r²SCAN single point with Bader charges (56 atoms, 54 k-points, spin-polarised): 69 s on 16 vCPUs (AMD EPYC)."]}}